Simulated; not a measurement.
{"reaction": "YCp2Me → YCp2 + Me", "what": "Loss of Me from bis(cyclopentadienyl)(methyl)yttrium as a radical, in the gas", "ligands": {"Cp": "cyclopentadienyl", "Me": "methyl"}, "about": "Each species is calculated as one uncharged molecule in vacuum, in its lowest form found, whatever its form in a real solid, liquid or vapour. Molecules are chosen to fill series, and some have never been made.", "series": ["Loss of Me from MCp2Me as a radical, in the gas", "Loss of X from YCp2X as a radical, in the gas", "Loss of Me from YMeZ2 as a radical, in the gas"], "method": {"program": "The DFT code, in Gaussian basis sets, with all electrons and scalar relativity (X2C).", "structures": "Shapes, conformers and spins were searched with the learned potential OrbMol-v2. The lowest few of each spin were then relaxed in PBE0-D3(BJ), which also gave the harmonic vibrations. That used x2c-TZVPPall on C and H, and the energies' basis on other atoms.", "energies": "Single points on those structures, each with a search for lower electronic states, in x2c-TZVPPall (quadruple zeta from K on) with added diffuse functions, and with no counterpoise correction. Open shells are unrestricted, and so is a singlet where that lowers it. Each species has the spin that is lowest in ωB97M-V, which is the main method. ωB97M(2) is a double hybrid. Its second-order term can fail badly for a partly filled d shell, above all in the first row.", "CCSD(T)": "On restricted Hartree–Fock orbitals, in x2c-TZVPPall, plus MP2's change on going to x2c-QZVPPall with added diffuse functions. Hf to Hg instead have cc-pwCVTZ-PP and cc-pwCVQZ-PP, with core potentials. The valence is correlated, with any shells just under it, and the rest is frozen. It isn't extrapolated to a complete basis.", "thermal_terms": "An ideal gas at 1 bar, of rigid rotors with PBE0-D3(BJ)'s unscaled harmonic vibrations. The entropy of modes under about 100 cm⁻¹ is damped by Grimme's formula. Only one conformer counts, so entropies and free energies of floppy molecules are rough. All the methods share these terms, and the spin–orbit shift.", "charges_and_bond_orders": "Intrinsic charges and spin populations come from the DFT code's own form of intrinsic atomic orbitals, and bond orders are Wiberg–Mayer indices in similar orbitals.", "spin_orbit_coupling": "Its shift is that of self-consistent two-component PBE0, in a triple-zeta basis with spin–orbit core potentials on heavy atoms. A light degenerate radical has its first-order lowering instead, and a free F, Cl or Br atom has its hydride's shift plus that lowering (an atom's from the DFT code's built-in PBE atom)."}, "check_against_measurements": "This reaction counts as unchecked, as the check had too few cases like it. On 30 measured transition metals' bond enthalpies (nearly all to F, Cl or methyl, and none of them to Zr or Hf), ωB97M-V is off by a mean of 18 kJ/mol (4.8%), and passes the marks that were set beforehand.", "check_of_the_search": "Of 139 random reactions that were searched again, with 2.5 times the effort and other random starts, 0 of 263 species and 2 of 32 saddles came out over 4 kJ/mol lower. The largest fall in a barrier was 41 kJ/mol (13%). The reaction enthalpies moved by a mean of 0.1 kJ/mol (0.04%). That leaves out 1 whose repeat hadn't ended.", "doubts": ["Some of these results are doubtful; see the notes after them."], "products_less_reactants": {"enthalpy_at_298_K_kJ_per_mol": {"ωB97M-V": 297.3, "PBE0-D3(BJ)": 278.1, "r²SCAN-D4": 267.1, "ωB97M(2)": 284.3, "CCSD(T)": 288.3}, "agreement": "The 5 values agree on its sign. They span 30 kJ/mol, or 10% of ωB97M-V's.", "its_parts_kJ_per_mol": {"ωB97M-V electronic energy": 304.6, "spin–orbit shift": 0.0, "PBE0-D3(BJ) zero-point energy": -9.3, "heating to 298 K": 1.9}, "PBE0-D3(BJ)_entropy_at_298_K_J_per_mol_K": 142, "ωB97M-V_Gibbs_energy_at_1_bar_kJ_per_mol": {"298 K": 255, "500 K": 224, "700 K": 194}, "D3(BJ)_dispersion's_part_of_PBE0's_value_kJ_per_mol": 9.9}, "the_broken_bond_in_PBE0-D3(BJ)": {"ligand": "Me", "distances_Å": {"Y–C": 2.376}, "bond_order": 0.74, "relaxed_force_constant_N_per_m": 134, "ligand's_intrinsic_charge_e": -0.49, "ligand's_Bader_charge_e": -0.69, "electronic_energy_to_part_the_unrelaxed_fragments_kJ_per_mol": 331, "their_relaxation_afterwards_kJ_per_mol": {"the rest": -1, "the ligand": -45}}, "ceilings_on_the_rate": {"method": "A rough ceiling, as no path was searched: the equilibrium constant, times the rate at which the two products would rejoin if every collision of hard spheres 5 Å across did so, and at most kT/h. A barrier to rejoining, a change of spin or the need to line up makes the real rate lower, perhaps by powers of ten. It's the forward rate alone, in the high-pressure limit, so a small molecule at a reactor's pressure can be far slower, and a surface far faster. The rates aren't checked against measurements, and an error of 10 kJ/mol changes one 8-fold at 300 °C. The methods share their entropies, whose error can be tenfold too, and isn't in the spread.", "200 °C": {"log10_of_the_rate_per_s": {"ωB97M-V": -15.2, "PBE0-D3(BJ)": -13.1, "r²SCAN-D4": -11.9, "ωB97M(2)": -13.8, "CCSD(T)": -14.2}, "spread_across_methods_in_powers_of_ten": 3.3, "in_ωB97M-V": {"set_by": "the products' parting", "ΔH_kJ_per_mol": 296, "log10_of_the_prefactor_of_exp(−ΔH/RT)_per_s": 17.5}}, "300 °C": {"log10_of_the_rate_per_s": {"ωB97M-V": -9.5, "PBE0-D3(BJ)": -7.7, "r²SCAN-D4": -6.7, "ωB97M(2)": -8.3, "CCSD(T)": -8.7}, "spread_across_methods_in_powers_of_ten": 2.7, "in_ωB97M-V": {"set_by": "the products' parting", "ΔH_kJ_per_mol": 295, "log10_of_the_prefactor_of_exp(−ΔH/RT)_per_s": 17.4}}, "400 °C": {"log10_of_the_rate_per_s": {"ωB97M-V": -5.5, "PBE0-D3(BJ)": -4.0, "r²SCAN-D4": -3.1, "ωB97M(2)": -4.4, "CCSD(T)": -4.8}, "spread_across_methods_in_powers_of_ten": 2.3, "in_ωB97M-V": {"set_by": "the products' parting", "ΔH_kJ_per_mol": 294, "log10_of_the_prefactor_of_exp(−ΔH/RT)_per_s": 17.3}}}, "species": [{"species": "YCp2Me", "name": "bis(cyclopentadienyl)(methyl)yttrium", "formula": "C11H13Y", "spin": "singlet", "starts_relaxed": {"by the learned potential": 32, "by DFT, until clearly higher": 1}, "in_PBE0-D3(BJ)": {"bonds_to_the_centre": [{"ligand": "Cp", "count": 2, "binds": "by 5 of its 5 possible donor atoms", "distances_Å": {"Y–C": [2.627, 2.627, 2.628, 2.629, 2.631]}, "sum_of_those_bonds'_orders": 1.02, "ligand's_intrinsic_charge_e": -0.41}, {"ligand": "Me", "count": 1, "distances_Å": {"Y–C": 2.376}, "bond_order": 0.74, "relaxed_force_constant_N_per_m": 134, "ligand's_intrinsic_charge_e": -0.49}], "angles_degrees": {"C–Y–Cp": [111, 113], "Cp–Y–Cp": [136]}, "centre's_charge_e": {"intrinsic": 1.31, "Bader": 1.97}, "dipole_moment_D": 1.77, "highest_filled_level_eV": -6.01, "orbital_gap_eV": 4.66, "zero_point_energy_kJ_per_mol": 526.5, "entropy_at_298_K_J_per_mol_K": 478, "strongest_harmonic_infrared_bands_[cm⁻¹,km/mol]": [[425, 59], [795, 372], [801, 42], [1038, 70], [3079, 41]], "atoms_Å": "Y 0.000 0.000 0.000; C 2.468 0.877 -0.213; C 2.579 -0.455 0.233; C 2.060 -0.518 1.544; C 1.633 0.774 1.912; C 1.883 1.635 0.824; H 2.792 1.254 -1.173; H 3.001 -1.278 -0.326; H 2.018 -1.400 2.169; H 1.185 1.052 2.853; H 1.679 2.697 0.798; C -1.699 -1.396 -1.448; C -0.413 -1.840 -1.831; C 0.232 -0.782 -2.503; C -0.649 0.319 -2.525; C -1.845 -0.064 -1.877; H -2.441 -1.972 -0.917; H -0.007 -2.829 -1.670; H 1.224 -0.810 -2.928; H -0.455 1.277 -2.988; H -2.716 0.555 -1.727; C -1.684 0.471 1.610; H -1.499 -0.029 2.570; H -1.697 1.546 1.845; H -2.704 0.209 1.309"}}, {"species": "YCp2", "name": "bis(cyclopentadienyl)yttrium", "formula": "C10H10Y", "spin": "doublet", "⟨S²⟩_in_ωB97M-V": 0.751, "starts_relaxed": {"by the learned potential": 32, "by DFT, until clearly higher": 3}, "in_PBE0-D3(BJ)": {"bonds_to_the_centre": [{"ligand": "Cp", "count": 2, "binds": "by 5 of its 5 possible donor atoms", "distances_Å": {"Y–C": [2.611, 2.612, 2.614, 2.622, 2.627]}, "sum_of_those_bonds'_orders": 1.11, "ligand's_intrinsic_charge_e": -0.4}], "angles_degrees": {"Cp–Y–Cp": [136]}, "centre's_charge_e": {"intrinsic": 0.79, "Bader": 1.38}, "centre's_intrinsic_spin_population": 0.97, "dipole_moment_D": 0.14, "highest_filled_level_eV": -3.43, "orbital_gap_eV": 1.95, "zero_point_energy_kJ_per_mol": 439.0, "entropy_at_298_K_J_per_mol_K": 425, "strongest_harmonic_infrared_bands_[cm⁻¹,km/mol]": [[788, 168], [795, 180], [851, 52], [1038, 49], [3229, 101]], "atoms_Å": "Y 0.000 0.000 0.000; C 0.299 0.209 -2.585; C 0.656 -1.117 -2.268; C 1.850 -1.074 -1.516; C 2.226 0.276 -1.367; C 1.263 1.071 -2.023; H -0.562 0.514 -3.163; H 0.127 -2.008 -2.573; H 2.388 -1.929 -1.133; H 3.102 0.641 -0.851; H 1.276 2.148 -2.100; C -2.515 0.608 -0.362; C -2.476 -0.087 0.864; C -1.775 0.711 1.792; C -1.385 1.902 1.142; C -1.846 1.837 -0.189; H -2.990 0.266 -1.269; H -2.919 -1.052 1.060; H -1.582 0.462 2.825; H -0.852 2.728 1.589; H -1.716 2.599 -0.943"}}, {"species": "Me", "name": "methyl radical", "formula": "CH3", "smiles": "[CH3]", "spin": "doublet", "⟨S²⟩_in_ωB97M-V": 0.753}], "notes_on_the_results": {"doubts": ["The DFT code warned of YCp2 in CCSD(T) (large singles), so that method's value is less sure."]}, "run_times": ["search over shapes, conformers and spins, with the learned potential OrbMol-v2, 3 runs (4 to 25 atoms): 14 to 287 s each on 4 vCPUs (AMD EPYC).", "PBE0-D3(BJ) relaxations and vibrations, in the DFT code (25 atoms): 265 s on 16 vCPUs (AMD EPYC).", "single points in four functionals, with PBE0's charges and bond orders, in the DFT code (25 atoms): 194 s on 16 vCPUs (AMD EPYC).", "PBE0-D3(BJ) relaxations and vibrations, in the DFT code (21 atoms): 814 s on 8 vCPUs (AMD EPYC).", "single points in four functionals, with PBE0's charges and bond orders, in the DFT code (21 atoms): 491 s on 8 vCPUs (AMD EPYC).", "PBE0-D3(BJ) relaxations and vibrations, in the DFT code (4 atoms): 14 s on 4 vCPUs (Intel Xeon).", "single points in four functionals, with PBE0's charges and bond orders, in the DFT code (4 atoms): 15 s on 4 vCPUs (AMD EPYC).", "PBE0 single points without and with spin–orbit coupling, in the DFT code, 2 runs (21 to 25 atoms): 33 to 301 s each on 8 vCPUs (AMD EPYC).", "CCSD(T) in a triple-zeta basis, and MP2 in a quadruple-zeta one, in the DFT code, 2 runs (21 to 25 atoms): 38 to 146 s each on one H200.", "PBE0 single points without and with spin–orbit coupling, in the DFT code (4 atoms): 3 s on 4 vCPUs (AMD EPYC).", "CCSD(T) in a triple-zeta basis, and MP2 in a quadruple-zeta one, in the DFT code (4 atoms): 4 s on 4 vCPUs (AMD EPYC).", "PBE0-D3(BJ) single points of the two unrelaxed fragments, in the DFT code (21 atoms): 36 s on 8 vCPUs (AMD EPYC)."]}